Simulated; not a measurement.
{"formula": "V2O5", "space_group": "P2_1/m", "property": "point defect", "of": {"defect": "Mo on V's site", "site": ["V", "2e", 0.742, 0.25, 0.2181]}, "method": {"name": "r²SCAN+rVV10 supercell at one k-point, searched from several starting structures in PBEsol, relaxed in VASP, given its energies by single points in our DFT code, corrected for its size, and set against HSE06's band edges", "program": "VASP 6.6.1 for the supercells' structures, with our DFT code for their energies, our DFT code for the band edges and the permittivity, and pydefect 0.10.1 for the correction", "known_error": "Twenty donors' levels were 0.15 eV from measured ones on average, but the seven deeper than 0.1 eV were 0.4 off and the worst 1.4; formation energies were 0.5 eV off for Schottky and Frenkel pairs, nearly all in halides, and a like calculation of neutral oxygen vacancies was 0.8 eV off. All those tests but the oxygen vacancies' had VASP's energies for the supercells, and not our DFT code's. The cells weren't relaxed again in our DFT code, which would usually change the energies only slightly."}, "notes": ["Only the nearest neighbours are listed, so longer bonds may be left out. In such a compound of V, HSE06's gap may be too wide as well as too narrow, and the levels' depths err with it. The edges' error also passes into the formation energies of charged states, and of those with a shallow or localised carrier.", "The remaining notes are on the crystal's structure and ground state.", "The measured crystal that matches it was made under high pressure, and may be only metastable at normal pressure.", "A real form can lie above another if it is made at high pressure or temperature. DFT can also misrank two forms, as r²SCAN puts rutile above anatase, and hcp Co above bcc.", "The gap in r²SCAN+rVV10 is typically 20 to 30% too narrow, by our tests."], "caution": "Some of these results are doubtful; see the notes after them.", "structure": {"cell": {"a": 6.261, "b": 3.537, "c": 7.043, "beta": 90.46}, "sites": [["V", "2e", 0.1953, 0.25, 0.4002], ["V", "2e", 0.742, 0.25, 0.2181], ["O", "2e", 0.0369, 0.25, 0.1983], ["O", "2e", 0.261, 0.25, 0.6958], ["O", "2e", 0.4397, 0.25, 0.3242], ["O", "2e", 0.6765, 0.25, 0.0038], ["O", "2e", 0.8542, 0.25, 0.5325]], "relaxed_in": "r²SCAN+rVV10", "starting_structure": "a measured one from the Crystallography Open Database"}, "values": {"host_band_gap_eV": 2.89, "stable_charges": [1, 0], "further_charges_may_be_stable": true, "transition_levels": [{"charges": "+1/0", "above_valence_band_eV": null, "below_conduction_band_eV": null}], "formation_energy_with_fermi_level_at_valence_band_top_eV": {"+1": -2.28, "0": null}, "formation_energy_with_fermi_level_in_mid_gap_eV": -0.84, "growth_for_these_energies": {"chemical_potentials_from_elements_at_0_K_eV": {"Mo": -5.26, "V": -6.13}, "in_equilibrium_with": ["solid V₃O₇ from the Materials Project", "solid MoO₃ from the Materials Project"]}, "unpaired_electrons": {"+1": 0, "0": 1}}, "ground_state": {"method": "r²SCAN+rVV10", "program": "our DFT code", "energy_above_hull_meV_per_atom": 16, "magnetic_order": "none"}, "notes_on_the_results": {"notes": ["Charges from +1 to −1 were calculated, in a supercell of 84 atoms whose images lie 10.0 Å apart. There, at one mean-value k-point, away from Γ, VASP relaxed ten defect structures with PBEsol, and then, with r²SCAN+rVV10, the best at each charge that the defect held. A relaxation stops, often at its first step in the second functional, once it is predicted to gain under 4 meV more in the first or 8 meV in the second, and that gain is counted. One that runs out of steps may have up to 50 meV left. The size correction (after Kumagai and Oba) uses a static permittivity of 6 to 48 by axis. Of two sites it is on the one that is lowest at a charge of +1, by 0.15 eV in PBEsol. Its other charges were started only there, and on another site its levels may differ.", "Aligned by the mean electrostatic potential, HSE06's valence-band top lies 0.61 eV below r²SCAN+rVV10's, and its conduction-band bottom 0.52 eV above r²SCAN+rVV10's, whose gap is 1.76 eV with the supercell's settings. Unless it is said below, a deep level stays put while those edges move, so its depth changes by that edge's shift.", "The formation energies and levels are from single points in our DFT code with r²SCAN+rVV10, at the same k-point, on the structures that VASP relaxed: the perfect cell's and the defect's at charges of +1 and 0, and also as the trapped electron distorts it. The elements' energies are our DFT code's too, as the chemical potentials are. The structures, the spins, the orbitals that decide which states count and the relaxation that follows a capture are VASP's. So are r²SCAN's own gap and band edges above.", "It isn't known whether the defect can turn negative.", "At a charge of +1, it has 4 O at 1.65 to 1.90 Å, where V had 4 O at 1.56 to 1.87 Å. At a charge of 0 the defect has the localised electron. 39% of its orbital is on one V, with 29% in all on three more V and 9% on one Mo, up to 4.8 Å away. The first V's 6 bonds to O, of 1.58 to 2.35 Å, change by between −0.01 and +0.06 Å.", "By these energies the crystal can't form from O₂ at 1000 K and 1 bar (−1.10 eV for O), so the growth that needs the least of that gas is taken, whether or not it is the best.", "The following capture's numbers are only for information, and aren't settled, since the energy of one of its two charges isn't. At a charge of 0 the defect can capture a hole from the valence-band top, which frees 2.66 eV. The atoms then move, by 0.9 amu^½ Å in mass-weighted distance, and give 0.43 eV to phonons, so the emission peaks at 2.23 eV. Of that relaxation, 0.22 eV is the correction for the cell's size, mostly for the ions' polarisation beyond it. The motion and its forces are only those within the cell. By the forces that set off that motion, the phonons' mean energy is 95 meV, and so the Huang–Rhys factor is 4.5. That makes the band 0.48 eV wide at half its height in the cold, and 0.49 eV at 300 K. The two states' parabolas cross 2.9 eV up, which is the classical barrier to capture without light. Any error in HSE06's gap passes into these energies.", "Where Mo has a partly filled d or f shell, its levels are less sure, since r²SCAN misplaces such a shell. At a charge of −1 the extra electrons spread widely from each of the search's usual starting structures that settled in PBEsol, whose conduction band lies too low. So four distorted starting structures were relaxed again at a k-point where that band lies 0.33 eV higher. None gave a settled structure with those electrons localised in the gap. A DX centre isn't ruled out.", "At a charge of 0 the electron is loosely trapped. In our tests such ones came out up to 1.1 eV deeper than in HSE06, so that charge's energy and levels aren't settled.", "These numbers aren't settled, and are only for information. With the Fermi level at the valence-band top, the formation energy came out at 0.38 eV at a charge of 0. A localised carrier's energy is from an orbital of the distorted cell without it, and moves with its band edge from r²SCAN to HSE06. Counted from the valence-band top, the runs put the level (+1/0) at 2.66 eV.", "With the Fermi level less than 2.28 eV above the valence-band top its energy is below zero, so it would form until it had pushed the Fermi level back.", "The remaining notes are on the crystal's structure and ground state.", "The crystal lies 16 meV per atom above another structure of this formula, one from our own calculations in space group P4/n."]}, "run_times": {"this_property": ["Our DFT code, r²SCAN single point, 2 runs (14 atoms): 8 s (60 k-points) and 17 s (252 k-points) on 4 vCPUs.", "Our DFT code, r²SCAN single point with band energies (14 atoms, 60 k-points, bands at 137 k-points): 7 s on 16 vCPUs (AMD EPYC).", "Our DFT code, r²SCAN single point with band energies, 4 runs (14 atoms): from 6 s (60 k-points, bands at 10 k-points) to 11 s (108 k-points, bands at 4 k-points) on 4 vCPUs, summing to 37 s.", "Our DFT code, HSE06 single point with band energies (14 atoms, 72 k-points, bands at 6 k-points): 93 s on 16 vCPUs (AMD EPYC).", "Our DFT code, r²SCAN DFPT Γ-point phonons, permittivity and Born charges with their ground state (14 atoms, 96 k-points, further k-points of its own for the field's response): 23 s on 16 vCPUs (AMD EPYC).", "pydefect, finite-size charge corrections, 14 runs: 2 to 4 s each on 4 vCPUs (AMD EPYC), summing to 34 s.", "Our DFT code, r²SCAN+rVV10 single point, 4 runs (84 atoms, 1 k-point): from 22 s to 64 s (both of those: charged cell) on 4 vCPUs (Intel Xeon), summing to 2.8 min.", "Our DFT code, r²SCAN+rVV10 single point with band energies, 2 runs (14 atoms, 108 k-points): 12 s (bands at 16 k-points) and 14 s (bands at 4 k-points) on 4 vCPUs (Intel Xeon).", "Its runs, timed or not, include those on the perfect crystal, and any on an element, but not those behind its hull of competing phases."]}}